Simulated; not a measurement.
{"what": "The least recoil energy that knocks HfCl₂ off a surface, as in sputtering and in the ion step of plasma atomic layer etching", "surface": "bare monoclinic HfO₂(-111), then modified (O replaced by 2 Cl: 7 in the cell, or 5.3 per nm²)", "kick": "It's given to the group HfCl₂, led by its Hf, with ligands that it shared with its neighbours, along the outward normal. All its atoms get the same velocity, whereas a real collision usually hits one. Of a recoil of the Hf alone, only 72% would be the motion of the group as a whole, so its threshold could be quite different.", "series": "Other records change the material, its ending, the modifier, its coverage, the kicked atoms or the angle.", "method": "Born–Oppenheimer molecular dynamics in plane-wave PAW DFT, with r²SCAN in VASP, a cutoff of 400 eV and no dipole correction. It has Γ alone, Gaussian smearing of 0.08 eV, whose free energy it follows, and the PAW files Cl, Hf_pv and O.", "search": "The kicked atoms are given one common velocity, and the rest start still, at 0 K. Velocity Verlet moves them on VASP's forces, with no thermostat and a time step that keeps each move under about 0.1 Å. As bonds stretch, the electrons are solved again from spin-polarised starts, and a lower state is taken. A trial near the threshold then goes back to about where that state became the lower. The energy that it still gains is added to the outward motion of the kicked atoms and their ligands. A trial ends once the leading atom has turned back, or has come clear, with whatever it carries, by 2.5 Å more than the covalent radii's sum and at least 4 Å, or by 0.8 Å less once it's over the whole slab and pulled by under 0.2 eV/Å. One that does neither in 1.6 ps or 700 steps, or that nears the slab's next image, counts as not leaving. One that is clear counts as leaving if it has energy to spare. That is its kinetic energy along the normal, less the binding that remains and the numerical drift of the total energy, of which a hot molecule, or one with atoms that weren't kicked, is charged only its rise's share. The binding comes from the slab and the fragment calculated apart, each neutral and as it stands. Kicks are tried until one that takes it off and one that doesn't lie within 6%. That assumes that a stronger kick never does less, which can fail where the atom runs into others or can take them with it. Where that seemed likely, a weaker kick was tried too.", "limits": "This is one site and one direction, and counts only the first flight. What leaves is taken to be neutral, and the electrons stay in their lowest state that was found. Their total spin is free to change, which a real flight may be too quick for, and would then cost more. There are no vibrations, which would spread the threshold, and no spin–orbit coupling, which would lower it for a heavy open-shell atom. It isn't the ion energy at which sputtering begins, since an ion passes on only part of its energy, and that has to be turned outwards.", "check_against_measurements": "Three thresholds in r²SCAN were checked against electron-beam damage. A threshold's largest part is the energy to free an atom, which was checked by 24 elements' cohesive energies, without zero-point or spin–orbit terms. In r²SCAN those are a mean of 0.36 eV (6%) off, and the differences between elements 0.51 eV (25%), of which 94% have the right sign. The three thresholds meet the marks that were set beforehand, and those differences miss theirs, of 20%. Neither check has a surface of this sort, so it's unchecked.", "slab": "Hf₃₆Cl₁₄O₆₅, over 131 Å². The slab was cut from the bulk crystal, with 3 trilayers, of which the lowest is held. Its back is bare and relaxed. The modified layer is the lowest, in r²SCAN+rVV10 in our DFT code, of those that learned potentials proposed after 13,600 trial structures. A plasma leaves a layer that is less ordered, and often thicker. Its lattice is r²SCAN+rVV10's, from our DFT code. Its free atoms were relaxed in r²SCAN in VASP, to a largest force of 0.04 eV/Å.", "threshold_in_r²SCAN": {"eV": 19.1, "between_eV": [18.95, 19.99], "found": "where the spare energy vanishes, by interpolation", "the_Hf_leaves_just_above_it_as": "HfCl₂O"}, "the_kicked_atoms": {"about": "In r²SCAN, before the kick. Bonds are judged by distance, up to 1.25 times the covalent radii's sum, but none is counted between a compound's cations, and only one for an H on a non-metal. Bader's charges scatter by about 0.1 e between like atoms.", "kicked_mass_Da": 249.4, "depth_of_the_Hf_under_the_highest_atom_Å": 5.73, "bonds_to_the_rest_Å": {"Hf–O": [1.96, 2.01, 2.02, 2.25], "Cl–Hf": [2.44, 2.5]}, "bonds_within_the_group_Å": {"Hf–Cl": [2.57, 2.65]}, "in_the_way": "Going straight, a kicked Cl would pass 1.78 Å from Cl 108. They're 3.80 Å apart at rest, and their covalent radii sum to 2.04. So it probably has to squeeze past, and the threshold may not be a measure of its bonds alone.", "Bader_charges_e": {"the_kicked_Hf": 2.54, "the_whole_group": 1.3, "mean_of_the_atoms_that_hold_it": {"Hf": 2.54, "O": -1.29}}, "the_slab's_gap_on_these_k_points_eV": 3.77}, "frozen_removal_energy": {"about": "The energy to take the kicked atoms far away with every atom frozen, theirs and the slab's, as single points on the r²SCAN structure. The slab and the free atoms are each neutral, and each the lowest that a few starting spins led to. The other methods start from r²SCAN's electronic states, and only rVV10 has long-range dispersion. Nothing relaxes, so it's more than a desorption energy.", "eV": {"r²SCAN": 18.16, "r²SCAN+rVV10": 18.86, "PBEsol": 18.01, "RPBE": 15.23, "HSE06": 17.88}, "the_methods": "agree that it costs energy", "spread_eV": 3.63, "spread_%_of_r²SCAN's": 20.0, "moments_in_r²SCAN_μB": {"free HfCl₂": 0, "the slab that is left": 2.0}}, "trials_in_r²SCAN": [{"kick_eV": 18.95, "outcome": "HfCl₂O comes clear, but would fall back", "after_fs": 1298, "steps_calculated": 448, "highest_rise_of_the_group's_centre_Å": 11.46, "binding_that_remains_eV": 0.13, "spare_eV": -0.37, "drift_of_the_total_energy_%_of_the_kick": 10.1}, {"kick_eV": 19.99, "outcome": "HfCl₂O leaves", "after_fs": 495, "steps_calculated": 183, "highest_rise_of_the_group's_centre_Å": 8.05, "binding_that_remains_eV": 0.06, "spare_eV": 1.69, "drift_of_the_total_energy_%_of_the_kick": 4.3}, {"kick_eV": 25.72, "outcome": "HfCl₂O leaves", "after_fs": 326, "steps_calculated": 160, "highest_rise_of_the_group's_centre_Å": 8.46, "kinetic_energy_along_the_normal_eV": 7.62, "binding_that_remains_eV": 0.13, "spare_eV": 7.05, "drift_of_the_total_energy_%_of_the_kick": 2.9}], "the_slowest_flight_that_left": {"about": "In r²SCAN, after the kick of 19.99 eV. The rise, the kinetic energy and the pull are along the normal, for the centre of mass of the kicked atoms with any ligands that hung on them, less any that have broken away. Their moment is that within the PAW spheres, which hold only part of it.", "columns": ["fs", "rise_Å", "kinetic_energy_eV", "the_cell's_potential_energy_eV", "pull_back_eV_per_Å", "moment_μB"], "rows": [[14.58, 0.56, 17.34, 2.44, 7.1, 0.0], [29.61, 1.08, 13.67, 5.03, 6.58, 0.0], [45.84, 1.58, 10.85, 6.49, 4.73, 0.0], [63.32, 2.06, 8.98, 8.44, 3.3, 0.0], [81.05, 2.5, 7.32, 9.32, 4.47, 0.0], [105.89, 3.04, 4.76, 10.31, 3.92, 0.0], [131.86, 3.51, 3.9, 10.91, 3.15, 0.0], [165.13, 4.01, 2.68, 12.48, -1.41, 0.0], [204.48, 4.54, 2.19, 13.76, -2.07, 0.0], [243.48, 5.02, 2.21, 13.79, -0.99, 0.0], [282.48, 5.51, 2.33, 13.35, 1.72, 0.0], [321.48, 6.01, 2.14, 13.97, 3.49, 0.0], [363.38, 6.53, 1.77, 13.53, 2.39, 0.0], [404.12, 7.01, 1.64, 14.02, -1.12, 0.0], [448.19, 7.52, 1.68, 13.82, -0.45, 0.0], [492.64, 8.02, 1.61, 12.16, -1.29, 0.0]], "hardest_pull_eV_per_Å": 7.28, "at_a_rise_of_Å": 0.73, "as_HfCl₂O_comes_clear": {"angle_from_the_normal_deg": 18, "kinetic_energy_of_its_sideways_motion_eV": 0.22, "kinetic_energy_of_its_rotation_and_vibration_eV": 0.48, "kinetic_energy_of_the_slab_eV": 5.79, "largest_move_of_an_atom_of_the_slab_Å": 2.35}}, "tests_of_the_method": {"The frozen removal energy in r²SCAN on a shifted 2×2 mesh": {"eV": 18.18, "difference_eV": 0.02, "difference_%": 0.1}}, "structure": {"about": "In Å, with atoms counted from 0.", "cell": [[11.87, 0.0, 0.0], [-4.945, 11.033, 0.0], [0.0, 0.0, 27.3]], "symbols": ["O", "O", "O", "O", "O", "O", "O", "O", "O", "Hf", "Hf", "Hf", "O", "O", "O", "Hf", "Hf", "Hf", "Hf", "Hf", "Hf", "O", "O", "O", "Hf", "Hf", "Hf", "O", "O", "O", "O", "O", "O", "O", "O", "O", "O", "O", "O", "O", "O", "O", "O", "O", "O", "Hf", "Hf", "Hf", "O", "O", "O", "Hf", "Hf", "Hf", "Hf", "Hf", "Hf", "O", "O", "O", "Hf", "Hf", "Hf", "O", "O", "O", "O", "O", "O", "O", "O", "O", "O", "O", "O", "O", "O", "O", "O", "O", "Hf", "Hf", "Hf", "O", "O", "O", "Hf", "Hf", "Hf", "Hf", "Hf", "Hf", "O", "O", "Hf", "Hf", "Hf", "O", "O", "O", "O", "Cl", "Cl", "Cl", "Cl", "Cl", "Cl", "Cl", "Cl", "Cl", "Cl", "Cl", "Cl", "Cl", "Cl"], "positions": [[-3.286, 10.529, 2.0], [2.319, 6.852, 2.0], [7.924, 3.174, 2.0], [4.985, 4.093, 2.448], [10.59, 0.416, 2.448], [-0.62, 7.771, 2.448], [4.385, 0.5, 2.553], [5.045, 7.855, 2.553], [-1.22, 4.177, 2.553], [-1.768, 9.662, 2.904], [3.837, 5.984, 2.904], [9.442, 2.306, 2.904], [2.559, 4.306, 2.949], [8.164, 0.628, 2.949], [-3.046, 7.983, 2.949], [3.79, 2.556, 3.16], [4.451, 9.911, 3.16], [-1.815, 6.234, 3.16], [0.645, 3.773, 3.445], [6.25, 0.095, 3.445], [6.91, 7.45, 3.445], [1.771, 1.988, 3.136], [2.431, 9.343, 3.136], [8.036, 5.665, 3.136], [0.579, 0.316, 3.425], [1.239, 7.671, 3.425], [6.844, 3.994, 3.425], [5.826, 2.098, 3.943], [6.486, 9.454, 3.943], [0.221, 5.776, 3.943], [0.09, 9.564, 4.154], [5.695, 5.886, 4.154], [-0.571, 2.208, 4.154], [-2.697, 10.416, 4.492], [2.908, 6.738, 4.492], [8.513, 3.06, 4.492], [3.704, 2.873, 5.14], [4.4, 10.253, 5.1], [-1.85, 6.601, 5.137], [1.042, 3.836, 5.511], [6.613, 0.175, 5.487], [7.299, 7.517, 5.483], [0.238, 0.283, 5.702], [0.892, 7.627, 5.756], [6.495, 3.962, 5.737], [5.452, 2.039, 6.042], [6.173, 9.363, 6.013], [-0.111, 5.707, 6.055], [4.208, 0.419, 6.274], [4.887, 7.781, 6.221], [-1.387, 4.113, 6.137], [0.379, 9.626, 6.309], [5.968, 5.936, 6.273], [-0.293, 2.244, 6.203], [-2.685, 10.837, 6.505], [2.926, 7.186, 6.448], [8.537, 3.557, 6.469], [-1.531, 9.023, 6.601], [4.027, 5.359, 6.522], [9.656, 1.714, 6.549], [2.795, 3.767, 6.8], [8.387, 0.128, 6.678], [-2.829, 7.456, 6.75], [1.693, 1.812, 7.126], [2.456, 9.216, 7.004], [8.05, 5.556, 7.002], [1.642, 5.587, 7.305], [7.204, 1.915, 7.226], [-3.96, 9.262, 7.214], [4.511, 2.913, 7.634], [5.177, 10.288, 7.512], [-1.106, 6.502, 7.674], [0.489, 10.08, 8.378], [6.058, 6.302, 8.328], [-2.381, 10.841, 8.669], [3.268, 7.311, 8.533], [8.618, 3.644, 8.542], [2.369, 3.674, 8.912], [8.15, 0.091, 8.762], [-3.151, 7.331, 8.876], [1.548, 1.654, 9.277], [2.186, 9.076, 9.126], [7.676, 5.369, 9.137], [0.21, 0.127, 9.445], [0.9, 7.48, 9.276], [6.493, 3.812, 9.732], [2.192, 5.704, 9.414], [7.537, 2.045, 9.296], [-3.61, 9.307, 9.522], [4.515, 3.251, 9.708], [5.213, 10.505, 9.468], [-1.046, 7.062, 9.607], [5.739, 1.413, 9.767], [6.296, 8.737, 9.447], [-0.594, 10.885, 9.95], [4.927, 7.239, 9.839], [2.673, 2.086, 13.749], [4.129, 5.248, 9.673], [3.348, 1.617, 10.062], [3.981, 9.096, 10.134], [-1.493, 8.915, 10.064], [1.334, 9.871, 11.308], [-3.937, 9.408, 11.862], [3.744, 0.092, 12.476], [0.363, 5.288, 10.972], [6.494, 6.325, 11.426], [3.033, 6.883, 11.593], [-2.497, 5.445, 10.977], [1.716, 4.13, 14.329], [4.361, 12.491, 11.007], [0.951, 2.138, 11.668], [-0.499, 2.994, 8.685], [4.334, 3.471, 12.216], [1.154, 0.662, 14.769], [4.353, 1.996, 15.34]], "held_atoms": [0, 1, 2, 3, 4, 5, 6, 7, 8, 9, 10, 11, 12, 13, 14, 15, 16, 17, 18, 19, 20, 21, 22, 23, 24, 25, 26, 27, 28, 29, 30, 31, 32, 33, 34, 35], "kicked_atoms": [91, 107, 104], "direction_of_the_kick": [0, 0, 1], "moves_of_over_0.2_Å_by_the_end_of_the_trial_at_19.99_eV": {"O 63": [-0.11, -0.21, 0.14], "O 70": [-0.1, -0.2, 0.15], "O 74": [0.06, -0.29, 0.12], "O 76": [-0.05, -0.12, 0.15], "O 77": [-0.13, -0.09, -0.15], "Hf 80": [-0.14, -0.12, 0.08], "O 83": [0.03, -0.28, -0.07], "O 84": [0.32, -0.07, 0.39], "O 85": [-0.23, 0.0, -0.3], "Hf 86": [-0.18, -0.02, -0.26], "Hf 88": [-0.08, -0.26, 0.14], "Hf 90": [-0.07, -0.19, 0.14], "Hf 91": [1.27, 1.77, 8.46], "O 92": [-0.2, -0.05, -0.08], "O 93": [-0.08, -0.2, 0.38], "Hf 95": [-0.12, -0.22, 0.26], "Hf 96": [0.82, 0.48, 0.49], "O 97": [-0.32, -0.03, 0.2], "O 98": [-0.14, -0.06, 0.16], "O 99": [-0.15, -0.19, 0.14], "O 100": [3.05, -1.12, 8.72], "Cl 101": [-0.64, -0.38, 0.25], "Cl 102": [1.61, -0.22, -0.29], "Cl 103": [0.55, 0.51, 0.74], "Cl 104": [1.0, 5.57, 6.33], "Cl 105": [0.84, -0.24, -0.11], "Cl 106": [1.22, 0.03, 0.79], "Cl 107": [0.75, 2.27, 7.69], "Cl 108": [-0.18, -0.19, -0.09], "Cl 109": [-0.31, -0.21, 0.05], "Cl 110": [-0.78, -0.2, -0.26], "Cl 111": [-0.14, -0.26, -0.03], "Cl 112": [0.64, 0.28, -0.05], "Cl 113": [1.87, 0.53, 1.31], "Cl 114": [0.62, 1.83, 0.29]}}, "run_times": ["r²SCAN relaxation in VASP (115 atoms): 849 s on 32 vCPUs (AMD EPYC).", "single point in VASP (r²SCAN), 7 runs (111 to 115 atoms): 127 to 2,309 s each on 32 vCPUs (AMD EPYC, Intel Xeon).", "single points of a free atom or molecule in VASP, in several spin states (r²SCAN), 4 runs (3 to 4 atoms): 119 to 334 s each on 16 vCPUs (AMD EPYC, Intel Xeon).", "a leg of a r²SCAN trajectory in VASP, 16 runs (115 atoms): 1,745 to 4,887 s each on 32 vCPUs (AMD EPYC, Intel Xeon).", "single points in VASP (r²SCAN, r²SCAN+rVV10, PBEsol, RPBE), 2 runs (112 to 115 atoms): 374 to 927 s each on 32 vCPUs (AMD EPYC).", "single points of a free atom or molecule in VASP, in several spin states (r²SCAN, r²SCAN+rVV10, PBEsol, RPBE) (3 atoms): 445 s on 16 vCPUs (AMD EPYC).", "r²SCAN single point in VASP, with Bader's charges by critic2 (115 atoms): 149 s on 32 vCPUs (Intel Xeon).", "single points in VASP (r²SCAN, HSE06), 2 runs (112 to 115 atoms): 1,083 to 2,639 s each on 32 vCPUs (AMD EPYC, Intel Xeon).", "single points of a free atom or molecule in VASP, in several spin states (r²SCAN, HSE06) (3 atoms): 874 s on 16 vCPUs (AMD EPYC)."]}